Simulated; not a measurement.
{"formula": "Tl2PbNb2O7", "space_group": "C2/m", "property": "Bader charges", "method": {"name": "r²SCAN+rVV10, with Bader's analysis of the density", "program": "our DFT code", "known_error": "In our tests on over 100 crystals, our DFT code's and VASP's mean charges of an element differed by 0.01 e in the median, and by about 0.3 e at most, in perchlorates, where our DFT code's match a calculation with all the electrons."}, "notes": ["Sites are numbered by element in the order of the structure's list, and are given only where an element's atoms differ by 0.05 e or more.", "A Bader charge is not an oxidation state: in a salt it's usually smaller, and in an alloy it also counts how the atoms share the space.", "Our own script averages the atoms' charges, and gives any maximum of the density on a bond between two like atoms of a non-metal or metalloid to those atoms.", "The values leave out spin–orbit coupling.", "The remaining notes are on the crystal's structure and ground state.", "The gap in r²SCAN+rVV10 is typically 20 to 30% too narrow, by our tests."], "structure": {"cell": {"a": 5.668, "b": 5.637, "c": 11.447, "beta": 100.58}, "sites": [["Tl", "4i", 0.1874, 0, 0.3939], ["Pb", "2a", 0, 0, 0], ["Nb", "4i", 0.4133, 0, 0.8125], ["O", "2b", 0, 0.5, 0], ["O", "4i", 0.3802, 0, 0.6484], ["O", "8j", 0.1898, 0.2528, 0.8279]], "relaxed_in": "r²SCAN+rVV10", "starting_structure": "a calculated one from the Alexandria database"}, "values": {"mean_charges_e": {"Tl": 0.76, "Pb": 1.46, "Nb": 2.85, "O": -1.24}, "charges_of_unlike_sites_e": {"O1": -1.31, "O2": -1.17, "O3": -1.26}, "mean_basin_volumes_Å3": {"Tl": 26.1, "Pb": 18.8, "Nb": 8.9, "O": 13.0}}, "ground_state": {"method": "r²SCAN+rVV10", "program": "our DFT code", "energy_above_hull_meV_per_atom": 1, "magnetic_order": "none"}, "run_times": {"this_property": ["Our DFT code, r²SCAN+rVV10 single point with Bader charges (12 atoms, 256 k-points): 22 s on 16 vCPUs (Intel Xeon)."]}}